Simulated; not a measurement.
{"formula": "InN", "space_group": "Fm-3m", "property": "Seebeck coefficient against doping and temperature", "of": {"carriers": "holes"}, "method": {"name": "Boltzmann equation at a constant relaxation time, on r²SCAN's bands with spin–orbit coupling", "program": "The DFT code and BoltzTraP2 26.3.1", "known_error": "In our tests on 18 doped crystals with gaps under 1 eV in r²SCAN, it missed 76 measured coefficients by 24 μV/K in the median, and nine in ten by under 100."}, "notes": ["BoltzTraP2 interpolated the bands from 479 k-points that symmetry leaves distinct, and misses further points near the edges by about 1 meV.", "The undoped values hang on the gap, and the coefficient above all on the assumption that electrons and holes have the same relaxation time. At 300 K they hold only for a perfect crystal, since a real one's defects can outnumber so few carriers. At 300 K the coefficient can be tens of μV/K off, since the sums count no state over 18 kT from the Fermi level.", "Each mass is that of one parabolic band with as many holes and the same conductivity or Seebeck coefficient. Those are of the holes alone, and count the undoped crystal's own among them.", "While one sign of carrier conducts, the coefficient depends on how the relaxation time changes with energy, and not on its length. The second set of values has scattering in proportion to the density of states, which in doped crystals missed measurements by more, nearly always falling short, and sometimes had the wrong sign.", "Doping only moves the Fermi level in the static crystal's bands, which is crude at 10²¹ per cm³. Phonon drag and polarons are left out, and whether the crystal can be so doped or so heated isn't calculated.", "The remaining notes are on the crystal's structure and ground state.", "A real form can lie above another if it is made at high pressure or temperature. DFT can also misrank two forms, as r²SCAN puts rutile above anatase, and hcp Co above bcc."], "caution": "Some of these results are doubtful; see the notes after them.", "structure": {"cell": {"a": 4.655}, "sites": [["In", "4a", 0, 0, 0], ["N", "4b", 0.5, 0.5, 0.5]], "relaxed_in": "r²SCAN", "starting_structure": "a calculated one from the Materials Project"}, "values": {"net_doping_per_cm3": [1e+18, 1e+19, 1e+20, 1e+21], "seebeck_coefficient_microvolt_per_K": {"300 K": [772, 575, 376, 179], "600 K": [29, 566, 434, 236], "900 K": [-33, 144, 444, 269]}, "seebeck_coefficient_with_scattering_by_density_of_states_microvolt_per_K": {"300 K": [367, 547, 356, 172], "600 K": [-262, -385, 111, 229], "900 K": [-142, -181, -280, 170]}, "conductivity_over_relaxation_time_1e18_per_ohm_m_s": {"300 K": [0.049, 0.49, 4.9, 49], "600 K": [0.25, 0.51, 4.8, 47], "900 K": [1.6, 1.4, 4.7, 46]}, "undoped_seebeck_coefficient_microvolt_per_K": {"300 K": -343, "600 K": -112, "900 K": -48}, "undoped_seebeck_coefficient_with_scattering_by_density_of_states_microvolt_per_K": {"300 K": -556, "600 K": -226, "900 K": -137}, "undoped_conductivity_over_relaxation_time_1e18_per_ohm_m_s": {"300 K": 0.0024, "600 K": 0.31, "900 K": 1.7}, "undoped_carriers_of_each_sign_per_cm3": {"300 K": 6800000000000000.0, "600 K": 1e+18, "900 K": 6e+18}, "fermi_level_below_the_valence_band_top_eV": {"300 K": [-0.17, -0.11, -0.05, 0.03], "600 K": [-0.36, -0.26, -0.14, -0.01], "900 K": [-0.47, -0.41, -0.26, -0.07]}, "conductivity_mass_in_electron_masses": {"300 K": [0.57, 0.57, 0.57, 0.58], "600 K": [0.59, 0.59, 0.59, 0.6], "900 K": [0.61, 0.61, 0.61, 0.62]}, "seebeck_mass_in_electron_masses": {"300 K": [8.7, 8.7, 8.6, 8.0], "600 K": [6.8, 6.8, 6.8, 6.5], "900 K": [5.9, 5.9, 5.9, 5.7]}, "highest_power_factor_over_relaxation_time_1e10_W_per_m_K2_s": {"300 K": 160, "600 K": 260, "900 K": 330}, "doping_at_that_power_factor_per_cm3": {"300 K": 1e+21, "600 K": 1e+21, "900 K": 1e+21}, "seebeck_coefficient_at_that_power_factor_microvolt_per_K": {"300 K": 179, "600 K": 236, "900 K": 269}, "gap_of_these_bands_eV": 0.41}, "ground_state": {"method": "r²SCAN", "program": "dft", "energy_above_hull_meV_per_atom": 169, "magnetic_order": "none"}, "notes_on_the_results": {"notes": ["The undoped crystal's own electrons and holes change the coefficient by 10 μV/K or more up to 10¹⁹ per cm³ at 600 K and up to 10²⁰ at 900 K, and the second set's often at heavier doping and lower temperature too. Those values, of which some even have their sign reversed, hang on the gap, and on giving electrons and holes the same relaxation time. r²SCAN usually makes a gap too narrow. HSE06 gives these bands a gap of 0.96 eV.", "The bands have a gap of 0.41 eV, against a gap of 0.43 eV without spin–orbit coupling.", "Within 0.3 eV of their top, the valence bands have maxima at L (4 valleys) and at L (4 valleys, 0.02 eV lower). Valleys with a barrier of under 15 meV between them count as one.", "The highest power factor is sought among the dopings of 10¹⁷ to 10²¹ per cm³ that give the coefficient the carriers' own sign, and leave the Fermi level within 0.5 eV of the gap. At 300, 600 and 900 K it is still rising at one of those limits.", "The remaining notes are on the crystal's structure and ground state.", "The crystal lies 169 meV per atom above another structure of this formula, a measured one (COD 1010169) in space group P6_3mc.", "In r²SCAN, a gap as narrow as this crystal's is often half the real one, or less."]}, "run_times": {"this_property": ["r²SCAN+SOC single point with band energies, 4 runs (2 atoms, 9×9×9 k-mesh): from 5 s (bands at 56 k-points) to 9 s (bands at 253 k-points) on 4 vCPUs (AMD EPYC), summing to 28 s.", "BoltzTraP2, band interpolation and Boltzmann transport (2 atoms, 4 bands, 479 irreducible k-points): 41 s on 4 vCPUs (Intel Xeon).", "BoltzTraP2, band interpolation and search for valleys (2 atoms, 4 bands, 479 irreducible k-points): 46 s on 4 vCPUs (Intel Xeon).", "Together these used 7.7 vCPU-minutes."]}}